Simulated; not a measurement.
{"formula": "LiBC4N4", "space_group": "P-43m", "property": "spin–orbit splittings at the band edges", "method": {"name": "r²SCAN with spin–orbit coupling", "program": "dft", "known_error": "In our tests on 11 semiconductors with no atom heavier than tellurium, r²SCAN's split-off energies were typically 5% under the measured ones (in Carrier and Wei, arXiv:cond-mat/0403409), while its gaps are usually too narrow, and its spin splittings have had only one test against measurement (Sakano et al., arXiv:1205.3005)."}, "notes": ["The bands, and so the gap, were made self-consistent with spin–orbit coupling, with no atom moved.", "The remaining notes are on the crystal's structure and ground state.", "The gap in r²SCAN is typically 20 to 30% too narrow, by our tests."], "structure": {"cell": {"a": 5.491}, "sites": [["Li", "1a", 0, 0, 0], ["B", "1b", 0.5, 0.5, 0.5], ["C", "4e", 0.3334, 0.3334, 0.3334], ["N", "4e", 0.2125, 0.2125, 0.2125]], "relaxed_in": "r²SCAN", "starting_structure": "a measured one from the Crystallography Open Database"}, "values": {"r²SCAN_gap_without_the_coupling_eV": 6.87, "r²SCAN_gap_with_the_coupling_eV": 6.86, "valence_top_at": "X", "conduction_bottom_at": "Γ", "valence_spin_splitting_meV": 0, "conduction_split_off_energy_eV": 0.01, "conduction_spin_splitting_meV": 0, "conduction_spin_splitting_coefficient_α_eV_Å": "under 0.05"}, "ground_state": {"method": "r²SCAN", "program": "dft", "energy_above_hull_meV_per_atom": 442, "magnetic_order": "none"}, "notes_on_the_results": {"notes": ["Without the coupling, the conduction edge at Γ is a threefold level. With it, the edge there is twofold, counting spins, and a fourfold level lies 9.8 meV higher, which is the split-off energy.", "Without the coupling, the valence edge isn't a threefold level that lies clear of the other bands, so it gets no split-off energy.", "Spins at the valence edge: the band's two branches lie within 1 meV of each other. At X the level is fourfold, or nearly, so no one linear coefficient describes it.", "Spins at the conduction edge: the band's two branches lie within 1 meV of each other. Near Γ they have no splitting that is linear in k, or one with a coefficient under 0.05 eV Å."]}, "run_times": {"this_property": ["r²SCAN+SOC single point with band energies (10 atoms, 54 k-points, with a search for the band edges over many further k-points): 6 s on 16 vCPUs (AMD EPYC)."]}}